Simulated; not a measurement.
{"material": "Al0.67Sc0.33N with O on 12.5% of the anion sites and compensating vacancies on 4.17% of the cation sites, stress-free", "series": ["Wurtzites with 6 O on anion sites and 2 cation vacancies, in a cell of 48 formula units, stress-free: the host changes", "Al0.67Sc0.33N with 3n O on anion sites and n cation vacancies, in a cell of 48 formula units, stress-free: the number n changes"], "method": "Plane-wave PAW DFT in our DFT code, with static nuclei, in a neutral periodic cell of 48 formula units, Al30Sc16N42O6. Structures were searched with the learned potential PET-MAD, which also proposed the steps, and relaxed on r²SCAN+rVV10's forces at the k-point (¼, ¼, ¼). Values in r²SCAN, PBEsol and LDA are each relaxed again in that functional, on its own lattice, and HSE06's are single points on the r²SCAN+rVV10 structures. Energies, gaps and charges are taken on four k-points that include Γ, after a search for lower electronic states, which also tries spin in the main method, and in the others if the gap is narrow. A gap is between the last filled and the first empty level there, a defect's included. The smooth cutoff is centred at 570 eV, or 510 eV in HSE06. The cell's size and c/a are free, and it keeps its hexagonal or cubic shape. The cations are in one fixed quasi-random arrangement. Coordinations are Hoppe's effective ones, with their weighted bond lengths. PET-MAD tried each compensating vacancy or guest anion on each site in turn, separately in each stress-free phase. The layered structure is the wurtzite's own cell, relaxed with each column's mean buckling held at zero, so it needn't be a minimum. Rock salt and zinc blende have a quasi-random arrangement of their own. Two cells' levels are lined up by the mean electrostatic potential at their N atoms. There is no vibrational, surface or interface energy.", "known_errors": ["The checks against measurements give mean differences, for r²SCAN+rVV10 unless another method is named. Our marks were set beforehand. A value's is in brackets, and changes between compositions or stresses have to be within 50% of their size, with 80% going the right way.", "The lattice constant a, against AlScN and GaScN films: 0.8% off on 13 values (mark 1%); the changes are 31% off; 9 of 9 go the right way. This met our marks.", "The ratio c/a, against AlScN, AlBN, GaScN and ZnMgO films: 0.9% off on 20 values (mark 1.5%); the changes are 33% off; 12 of 12 go the right way. This met our marks.", "The HSE06 gap, against AlScN, AlBN, AlYN and ZnMgO films: 12% off on 13 values (mark 10%); the changes are 39% off; 7 of 8 go the right way. This missed our marks.", "The dopant's share past which rock salt is lower than wurtzite, against where it first appears in films: 33% off on 4 values (mark 25%). This missed our marks. It's 49% against 35 to 40% in AlScN, 37% against 58% in ZnMgO, and 19% against 30% in AlCrN.", "Other dopants weren't checked, nor the effects of vacancies or strain.", "VASP's r²SCAN+rVV10 differs by 1% on 7 energies (of 339 meV per formula unit on average).", "In undoped crystals, on 33 energies (of 350 meV per formula unit on average), the differences from the RPA are 3% for r²SCAN+rVV10, 5% for r²SCAN, 9% for PBEsol, 6% for LDA and 4% for HSE06.", "A doped cell's stress-free phases are searched twice, the second time harder. So a lower form may remain.", "Another quasi-random arrangement of the dopants changed 36 energies between phases by 5% on average, and 27 meV per formula unit at most."], "energy_over_the_wurtzite_phase_meV_per_formula_unit": {"layered hexagonal (held flat)": {"r²SCAN+rVV10": 81.4, "r²SCAN": 92.2, "PBEsol": 50.8, "LDA": 40.3, "HSE06": 84.1, "methods_agree_on_the_sign": "yes"}, "rock salt": {"r²SCAN+rVV10": 83.9, "r²SCAN": 128.4, "PBEsol": 21.2, "LDA": -5.3, "HSE06": 101.2, "methods_agree_on_the_sign": "no"}, "zinc blende": {"r²SCAN+rVV10": 105.9, "r²SCAN": 106.3, "PBEsol": 106.6, "LDA": 109.3, "HSE06": 113.4, "methods_agree_on_the_sign": "yes"}}, "lowest_of_these": {"r²SCAN+rVV10": "wurtzite", "r²SCAN": "wurtzite", "PBEsol": "wurtzite", "LDA": "rock salt", "HSE06": "wurtzite"}, "changes": {"from": "AlN with Sc on 33.3% of the cation sites, stress-free", "the layered hexagonal (held flat) phase's energy over the wurtzite phase's, in meV per formula unit": {"r²SCAN+rVV10": 5.8, "r²SCAN": 5.9, "PBEsol": 10.1, "LDA": 9.3, "HSE06": 10.0, "methods_agree_on_the_sign": "yes"}, "the rock salt phase's energy over the wurtzite phase's, in meV per formula unit": {"r²SCAN+rVV10": -18.0, "r²SCAN": -19.0, "PBEsol": -5.2, "LDA": -8.6, "HSE06": -7.8, "methods_agree_on_the_sign": "yes"}, "the zinc blende phase's energy over the wurtzite phase's, in meV per formula unit": {"r²SCAN+rVV10": 2.3, "r²SCAN": 4.2, "PBEsol": 7.7, "LDA": 6.1, "HSE06": 6.5, "methods_agree_on_the_sign": "yes"}, "the wurtzite phase's gap, in eV": {"r²SCAN+rVV10": -0.14, "r²SCAN": -0.17, "PBEsol": -0.08, "LDA": -0.06, "HSE06": -0.08, "methods_agree_on_the_sign": "yes"}, "the wurtzite phase's last filled and first empty levels, in eV": {"HSE06": [0.19, 0.1]}}, "phases": {"wurtzite": {"search": "PET-MAD relaxed 455 starts, of which 415 kept this phase, and r²SCAN+rVV10 refined 11.", "r²SCAN+rVV10": {"a_A": 3.271, "c_A": 4.958, "c_over_a": 1.516, "mean_u": 0.4042, "least_and_most_buckling_of_a_column_A": [0.02, 0.63], "volume_per_cation_site_A3": 22.97, "by_element": {"Al": {"coordination": 4.0, "bond_A": 1.898, "bader_charge_e": 2.5}, "Sc": {"coordination": 4.0, "bond_A": 2.067, "bader_charge_e": 1.91}, "N": {"coordination": 3.8, "bond_A": 1.941, "bader_charge_e": -2.3}, "O": {"coordination": 2.8, "bond_A": 1.922, "bader_charge_e": -1.52}}}, "r²SCAN": {"a_A": 3.273, "c_A": 4.979}, "PBEsol": {"a_A": 3.278, "c_A": 4.941}, "LDA": {"a_A": 3.255, "c_A": 4.883}, "gap_eV": {"r²SCAN+rVV10": 3.56, "r²SCAN": 3.58, "PBEsol": 3.11, "LDA": 3.08, "HSE06": 4.5}, "lowest_sites_found": [{"what": "cation vacancy", "bonded_sites": ["N", "O", "O", "O"], "nearest_vacancy_A": 5.9}, {"what": "cation vacancy", "bonded_sites": ["N", "O", "O", "O"], "nearest_vacancy_A": 5.9}, {"what": "O", "bonded_sites": ["Al", "Al", "Sc", "vacancy"], "nearest_vacancy_A": 2.0}, {"what": "O", "bonded_sites": ["Sc", "Sc", "Sc", "vacancy"], "nearest_vacancy_A": 2.0}, {"what": "O", "bonded_sites": ["Al", "Sc", "Sc", "vacancy"], "nearest_vacancy_A": 2.0}, {"what": "O", "bonded_sites": ["Al", "Al", "Al", "vacancy"], "nearest_vacancy_A": 2.0}, {"what": "O", "bonded_sites": ["Sc", "Sc", "Sc", "vacancy"], "nearest_vacancy_A": 2.0}, {"what": "O", "bonded_sites": ["Al", "Sc", "Sc", "vacancy"], "nearest_vacancy_A": 2.0}]}, "layered hexagonal (held flat)": {"r²SCAN+rVV10": {"a_A": 3.429, "c_A": 4.272, "c_over_a": 1.246, "mean_u": 0.5, "least_and_most_buckling_of_a_column_A": [0.0, 0.0], "volume_per_cation_site_A3": 21.74, "by_element": {"Al": {"coordination": 4.5, "bond_A": 1.966, "bader_charge_e": 2.52}, "Sc": {"coordination": 4.8, "bond_A": 2.095, "bader_charge_e": 1.9}, "N": {"coordination": 4.5, "bond_A": 2.005, "bader_charge_e": -2.3}, "O": {"coordination": 3.5, "bond_A": 1.999, "bader_charge_e": -1.56}}}, "r²SCAN": {"a_A": 3.433, "c_A": 4.279}, "PBEsol": {"a_A": 3.434, "c_A": 4.262}, "LDA": {"a_A": 3.408, "c_A": 4.218}, "gap_eV": {"r²SCAN+rVV10": 2.26, "r²SCAN": 2.28, "PBEsol": 1.86, "LDA": 1.81, "HSE06": 3.15}, "last_filled_and_first_empty_levels'_shifts_from_the_wurtzite_phase_eV": {"HSE06": [0.96, -0.39]}}, "rock salt": {"search": "PET-MAD relaxed 411 starts, of which 411 kept this phase, and r²SCAN+rVV10 refined 18.", "r²SCAN+rVV10": {"a_A": 4.21, "volume_per_cation_site_A3": 18.66, "by_element": {"Al": {"coordination": 5.7, "bond_A": 2.05, "bader_charge_e": 2.53}, "Sc": {"coordination": 5.9, "bond_A": 2.151, "bader_charge_e": 1.92}, "N": {"coordination": 5.7, "bond_A": 2.087, "bader_charge_e": -2.31}, "O": {"coordination": 4.2, "bond_A": 2.036, "bader_charge_e": -1.57}}}, "r²SCAN": {"a_A": 4.217}, "PBEsol": {"a_A": 4.209}, "LDA": {"a_A": 4.173}, "gap_eV": {"r²SCAN+rVV10": 1.97, "r²SCAN": 1.99, "PBEsol": 1.48, "LDA": 1.41, "HSE06": 2.78}, "last_filled_and_first_empty_levels'_shifts_from_the_wurtzite_phase_eV": {"HSE06": [0.76, -0.95]}, "lowest_sites_found": [{"what": "cation vacancy", "bonded_sites": ["N", "N", "O", "O", "O", "O"], "nearest_vacancy_A": 3.0}, {"what": "cation vacancy", "bonded_sites": ["N", "N", "O", "O", "O", "O"], "nearest_vacancy_A": 3.0}, {"what": "O", "bonded_sites": ["Al", "Al", "Sc", "Sc", "Sc", "vacancy"], "nearest_vacancy_A": 2.1}, {"what": "O", "bonded_sites": ["Al", "Sc", "Sc", "Sc", "Sc", "vacancy"], "nearest_vacancy_A": 2.1}, {"what": "O", "bonded_sites": ["Al", "Al", "Al", "Sc", "vacancy", "vacancy"], "nearest_vacancy_A": 2.1}, {"what": "O", "bonded_sites": ["Al", "Sc", "Sc", "Sc", "vacancy", "vacancy"], "nearest_vacancy_A": 2.1}, {"what": "O", "bonded_sites": ["Al", "Al", "Sc", "Sc", "Sc", "vacancy"], "nearest_vacancy_A": 2.1}, {"what": "O", "bonded_sites": ["Al", "Al", "Al", "Al", "Sc", "vacancy"], "nearest_vacancy_A": 2.1}]}, "zinc blende": {"search": "PET-MAD relaxed 411 starts, of which 411 kept this phase, and r²SCAN+rVV10 refined 10.", "r²SCAN+rVV10": {"a_A": 4.515, "volume_per_cation_site_A3": 23.01, "by_element": {"Sc": {"coordination": 4.1, "bond_A": 2.077, "bader_charge_e": 1.89}, "Al": {"coordination": 4.0, "bond_A": 1.894, "bader_charge_e": 2.49}, "N": {"coordination": 3.7, "bond_A": 1.942, "bader_charge_e": -2.27}, "O": {"coordination": 2.6, "bond_A": 1.871, "bader_charge_e": -1.62}}}, "r²SCAN": {"a_A": 4.522}, "PBEsol": {"a_A": 4.517}, "LDA": {"a_A": 4.48}, "gap_eV": {"r²SCAN+rVV10": 2.73, "r²SCAN": 2.77, "PBEsol": 2.28, "LDA": 2.26, "HSE06": 3.53}, "last_filled_and_first_empty_levels'_shifts_from_the_wurtzite_phase_eV": {"HSE06": [0.15, -0.82]}, "lowest_sites_found": [{"what": "cation vacancy", "bonded_sites": ["N", "O", "O", "O"], "nearest_vacancy_A": 3.2}, {"what": "cation vacancy", "bonded_sites": ["N", "O", "O", "O"], "nearest_vacancy_A": 3.2}, {"what": "O", "bonded_sites": ["Al", "Al", "Sc", "vacancy"], "nearest_vacancy_A": 2.0}, {"what": "O", "bonded_sites": ["Al", "Al", "Sc", "vacancy"], "nearest_vacancy_A": 2.0}, {"what": "O", "bonded_sites": ["Al", "Al", "Sc", "Sc"], "nearest_vacancy_A": 4.9}, {"what": "O", "bonded_sites": ["Al", "Sc", "vacancy", "vacancy"], "nearest_vacancy_A": 2.0}, {"what": "O", "bonded_sites": ["Al", "Al", "Al", "vacancy"], "nearest_vacancy_A": 2.0}, {"what": "O", "bonded_sites": ["Al", "Sc", "Sc", "vacancy"], "nearest_vacancy_A": 2.0}]}}, "r²SCAN+rVV10_structure_of_the_wurtzite_phase": {"cell_A": [[9.813, 0.0, 0.0], [0.0, 11.331, 0.0], [0.0, 0.0, 9.915]], "fractional_positions": {"Al": "0.9989 0.0118 0.0023; 0.1684 0.2437 0.0095; 0.9956 0.1593 0.2548; 0.9915 0.0044 0.5045; 0.1504 0.2515 0.4975; 0.9912 0.1663 0.7524; 0.1594 0.9300 0.2552; 0.9916 0.4902 0.5223; 0.9900 0.6672 0.7258; 0.1588 0.9225 0.7528; 0.3341 0.1690 0.2660; 0.5114 0.4101 0.2643; 0.5100 0.2483 0.5028; 0.3450 0.4969 0.0205; 0.5042 0.7476 0.0026; 0.5106 0.9209 0.2612; 0.5116 0.7504 0.5056; 0.5042 0.9128 0.7476; 0.8327 0.2466 0.0012; 0.6687 0.1630 0.2592; 0.6731 0.9980 0.5060; 0.8308 0.2478 0.5051; 0.6720 0.1644 0.7500; 0.8225 0.4100 0.7541; 0.6636 0.4971 0.0006; 0.8354 0.9232 0.2578; 0.6774 0.5025 0.5072; 0.8271 0.7500 0.5177; 0.6683 0.6684 0.7574; 0.8355 0.9234 0.7512", "Sc": "0.1619 0.4108 0.2265; 0.0100 0.4872 0.9650; 0.1580 0.7539 0.9925; 0.1522 0.7521 0.4986; 0.3336 0.9986 0.0033; 0.4990 0.2547 0.9998; 0.3346 0.9968 0.4871; 0.3254 0.1668 0.7333; 0.5017 0.4198 0.7380; 0.3380 0.6792 0.2407; 0.3292 0.4963 0.4775; 0.3340 0.6680 0.7503; 0.6694 0.9995 0.9971; 0.8359 0.4121 0.2475; 0.8387 0.7536 0.9831; 0.6777 0.6701 0.2443", "N": "0.9958 0.0011 0.1947; 0.1645 0.2251 0.2022; 0.9898 0.1650 0.4454; 0.1412 0.4108 0.4480; 0.9960 0.0048 0.6946; 0.0012 0.1749 0.9438; 0.1916 0.4057 0.0014; 0.9806 0.6533 0.5153; 0.1459 0.9272 0.4419; 0.1570 0.7600 0.7126; 0.0005 0.6602 0.9209; 0.1528 0.9307 0.9431; 0.3389 0.0027 0.2268; 0.5017 0.2462 0.2145; 0.3307 0.1846 0.4615; 0.5213 0.4110 0.4577; 0.3332 0.9856 0.7003; 0.5137 0.2423 0.6943; 0.3236 0.1694 0.9417; 0.4996 0.4291 0.9466; 0.3523 0.4958 0.2231; 0.5102 0.7679 0.1917; 0.3431 0.6803 0.4533; 0.5203 0.9103 0.4506; 0.5143 0.7519 0.6961; 0.3413 0.6597 0.9719; 0.5006 0.9022 0.9371; 0.6697 0.0029 0.2090; 0.8329 0.2340 0.1931; 0.6702 0.1621 0.4512; 0.8328 0.4120 0.4603; 0.6688 0.0007 0.7000; 0.8323 0.2485 0.6962; 0.6752 0.1715 0.9391; 0.8167 0.4059 0.9449; 0.6593 0.4926 0.1918; 0.6718 0.6657 0.4540; 0.8346 0.9133 0.4513; 0.6804 0.5098 0.6972; 0.8237 0.7596 0.7133; 0.6590 0.6591 0.9514; 0.8488 0.9305 0.9384", "O": "0.1404 0.2305 0.6786; 0.9923 0.4960 0.1728; 0.1737 0.7801 0.1982; 0.9759 0.4944 0.7137; 0.3362 0.5053 0.6805; 0.8287 0.7780 0.1875"}}, "run_times": ["one phase's search with PET-MAD, and its r²SCAN+rVV10 relaxations in our DFT code, 6 runs (94 atoms): 900 to 3,523 s each on 8 vCPUs (AMD EPYC).", "one route's r²SCAN+rVV10 relaxations and elastic bands in our DFT code, with starts and steps from PET-MAD (94 atoms): 844 s on 8 vCPUs (AMD EPYC).", "r²SCAN+rVV10 single points in our DFT code, with a search for lower electronic states and Bader charges (94 atoms): 522 s on 16 vCPUs (AMD EPYC).", "the phases, bands and saddle relaxed again in r²SCAN, in our DFT code, with steps from PET-MAD (94 atoms): 652 s on 8 vCPUs (AMD EPYC).", "r²SCAN single points in our DFT code, with a search for lower electronic states (94 atoms): 197 s on 16 vCPUs (AMD EPYC).", "the phases, bands and saddle relaxed again in PBEsol, in our DFT code, with steps from PET-MAD (94 atoms): 528 s on 8 vCPUs (AMD EPYC).", "PBEsol single points in our DFT code, with a search for lower electronic states (94 atoms): 64 s on 16 vCPUs (AMD EPYC).", "the phases, bands and saddle relaxed again in LDA, in our DFT code, with steps from PET-MAD (94 atoms): 512 s on 8 vCPUs (AMD EPYC).", "LDA single points in our DFT code, with a search for lower electronic states (94 atoms): 63 s on 16 vCPUs (AMD EPYC).", "HSE06 single points in our DFT code, with a search for lower electronic states (94 atoms): 45 s on one H200."]}